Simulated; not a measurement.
{"formula": "KNa2TlCl6", "space_group": "R3", "property": "refractive index and optical absorption", "method": {"name": "r²SCAN+rVV10 by independent particles, moved to HSE06's gap, without excitons, local fields, phonons or spin–orbit coupling", "program": "dft", "known_error": "In our tests on 54 crystals with direct gaps over 1.2 eV, it missed the refractive index measured below the gap by 3% on average, while Abbe numbers were about a quarter too high, and absorption near the edge was often only half the measured."}, "notes": ["If p, d or f levels of Tl form a band edge, spin–orbit coupling mixes them, which can brighten a weak or forbidden transition, though not one that parity forbids.", "The onsets share the error of HSE06's gap. In our tests on 150 semiconductors to which it gave 1 to 4 eV, HSE06 missed the measured gap by 0.3 eV on average, and was up to about 1 eV too narrow in ionic ones.", "The remaining notes are on the crystal's structure and ground state.", "The gap of a halide in r²SCAN+rVV10 is typically 25 to 35% too narrow, by our tests."], "values": {"refractive_index_at_long_wavelengths": 1.73, "electronic_permittivity": 3.0, "refractive_index_at_589_nm": 1.78, "birefringence_at_long_wavelengths": 0.0, "birefringence_at_589_nm": 0.001, "abbe_number": 20, "onset_of_direct_absorption_at_1_per_μm_eV": 3.79, "onset_above_band_gap_eV": 0.03, "onset_of_direct_absorption_at_10_per_μm_eV": 3.96, "direct_absorption_at_589_nm_per_μm": 0, "efficiency_of_an_ideal_solar_cell_0.5_μm_thick_by_direct_absorption_percent": 0.3}, "structure": {"cell": {"a": 7.011, "c": 19.037}, "sites": [["K", "3a", 0, 0, 0], ["Na", "3a", 0, 0, 0.1986], ["Na", "3a", 0, 0, 0.7131], ["Tl", "3a", 0, 0, 0.5194], ["Cl", "9b", 0.0233, 0.3447, 0.1142], ["Cl", "9b", 0.0722, 0.715, 0.274]], "relaxed_in": "r²SCAN+rVV10", "starting_structure": "a calculated one from the Alexandria database"}, "ground_state": {"method": "r²SCAN+rVV10", "program": "dft", "energy_above_hull_meV_per_atom": 25, "magnetic_order": "none"}, "notes_on_the_results": {"notes": ["Every transition is moved up by 0.81 eV, which makes the least direct gap 3.77 eV, as in HSE06. The band gap in HSE06 is 3.75 eV, and without phonons nothing is absorbed between the two.", "The transition across r²SCAN+rVV10's least direct gap, at Γ, is weak: its Kane energy 2|p|²/m is 0.55 eV, as a mean over polarisations (0.83 across c and 0.00 along c). That is summed over the 2 transitions within about 0.03 eV of the lowest. The first transition at that point whose mean Kane energy is 1 eV or more lies 2.06 eV higher.", "The polarisations' onsets lie close together: their spread, from where one reaches 1 per μm to where all do, is 0.05 eV.", "Up to 11 eV, the mean ε₂, smoothed by 0.1 eV, has peaks of 1.8 at 4.4 eV, 0.54 at 5.5 eV, 7.5 at 6.0 eV and 4.9 at 9.2 eV."]}, "run_times": {"this_property": ["HSE06 single point with band energies (10 atoms, 50 k-points, bands at 4 k-points): 18 s on 16 vCPUs (AMD EPYC).", "r²SCAN+rVV10 single point with independent-particle optics (10 atoms, 4×4×4 k-mesh, 90 bands, k·p interpolation between the k-points): 20 s on 4 vCPUs (AMD EPYC).", "r²SCAN+rVV10 single point with independent-particle optics (10 atoms, 4×4×4 k-mesh, 1 k-point for the optics, 22 empty bands): 26 s on 4 vCPUs (AMD EPYC).", "Together these used 7.9 vCPU-minutes."]}}